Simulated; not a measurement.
{"formula": "Li3NiCoMnO6", "space_group": "C2", "property": "relaxed structure and ground state", "method": {"name": "PBE+D3", "program": "dft", "in_general": "The crystal is relaxed with density functional theory in a plane-wave PAW code, using PBE+D3, with spin. That is PBE, a GGA functional, with the D3(BJ) correction for dispersion forces. DFT starts from a learned potential's guess (PET-MAD or PET-OMat) where that lies near the starting structure, and from the starting structure too where the guess goes far. A few collinear magnetic orders are tried wherever a moment survives, and the relaxation keeps the starting symmetry unless such an order lowers it. All this is at 0 K, for perfectly ordered crystals, without zero-point energy, spin–orbit coupling or a Hubbard U.", "caveats": ["The real crystal has Ni, Co and Mn mixed on one site. This is an ordered model of it."]}, "structure": {"cell": {"a": 4.943, "b": 8.585, "c": 4.974, "beta": 109.47}, "sites": [["Li", "2a", 0, 0, 0], ["Li", "2a", 0, 0.3294, 0], ["Li", "2a", 0, 0.6706, 0], ["Ni", "2b", 0, 0.1652, 0.5], ["Co", "2b", 0, 0.8327, 0.5], ["Mn", "2b", 0, 0.4997, 0.5], ["O", "4c", 0.2254, 0.6654, 0.7294], ["O", "4c", 0.2476, 0.4902, 0.2737], ["O", "4c", 0.2489, 0.3421, 0.725]], "relaxed_in": "PBE+D3", "starting_structure": "a calculated one from the Materials Project", "before_relaxation": {"space_group": "C2", "cell": {"a": 5.041, "b": 8.854, "c": 5.12, "beta": 108.85}, "sites": [["Li", "2a", 0, 0, 0], ["Li", "2a", 0, 0.3322, 0], ["Li", "2a", 0, 0.6652, 0], ["Ni", "2b", 0, 0.1656, 0.5], ["Co", "2b", 0, 0.8304, 0.5], ["Mn", "2b", 0, 0.4996, 0.5], ["O", "4c", 0.2273, 0.658, 0.7309], ["O", "4c", 0.2406, 0.496, 0.2742], ["O", "4c", 0.2451, 0.3435, 0.7255]]}}, "values": {"volume_Å3_per_atom": 8.29, "density_g_per_cm3": 4.83, "formation_energy_eV_per_atom": -1.661, "band_gap_eV": 0.92, "least_direct_gap_eV": 0.92, "magnetic_order": "antiferromagnetic", "net_spin_moment_μB_per_formula_unit": 0.0, "largest_atomic_spin_moment_μB": 2.4}, "notes_on_the_results": {"notes": ["Relaxed Li₃NiCoMnO₆: space group C2, 12 atoms in the primitive cell, 8.29 Å³ per atom, 4.83 g/cm³", "Neighbours: Li1, Li2 and Li3 have 6 O at 2.01 to 2.15 Å [LiO₆ octahedron, angles 83 to 96°]. Ni has 6 O at 2.04 Å [NiO₆ octahedron, angles 84 to 96°]. Co has 6 O (4 at 1.93 and 2 at 1.94 Å) [CoO₆ octahedron, angles 84 to 93°]. Mn has 6 O (4 at 1.92 and 2 at 1.93 Å) [MnO₆ octahedron, angles 84 to 92°]. O1, O2 and O3 have 1 Mn at 1.92 to 1.93 Å, 1 Co at 1.93 to 1.94 Å, 3 Li at 2.01 to 2.15 Å and 1 Ni at 2.04 Å. The shortest Li–Li distance is 2.82 Å, Li–Co 2.85 Å, Ni–Mn 2.85 Å, Ni–Co 2.85 Å, Co–Mn 2.86 Å, Li–Ni 2.86 Å and Li–Mn 2.86 Å.", "Formation energy: −1.661 eV per atom, from bcc Li (space group Im-3m), ferromagnetic fcc Ni (space group Fm-3m), ferromagnetic hcp Co (space group P6_3/mmc), antiferromagnetic γ-Mn (space group I4/mmm, not its usual form) and O₂ molecules.", "Magnetism: antiferromagnetic, with no net moment. Spins are opposed in half of the Mn–Ni pairs at 2.85 Å and in all at 2.87 Å. The spins form (1 1 −1) layers 1.2 to 2.4 Å apart, two up and two down. The moments within atomic spheres, whose radii are about 0.4 of each atom's shortest bond and so grow with it, are Ni ±1.48; Mn ±2.40; O1 ±0.09 and ±0.05; O2 ±0.09 and ±0.05; O3 ±0.05 μB.", "This is the lowest state found from 18 collinear starts. On the structure relaxed from parallel spins, rougher runs with fewer k-points give the states these energies in meV per Ni or Mn atom, by the share of pairs that are opposed: this order (2/3 of Mn–Ni at 2.86 Å, 2/3 of Ni–Ni at 4.95 Å, half of Mn–Ni at 4.98 Å and all of Ni–Ni at 4.98 Å), −9.0; 2/3 of Mn–Ni at 2.86 Å, 2/3 of Ni–Ni at 4.95 Å, half of Mn–Ni at 4.98 Å and none of Ni–Ni at 4.98 Å, −8.9; 2/3 of Mn–Ni at 2.86 Å, 2/3 of Ni–Ni at 4.95 Å, none of Mn–Ni at 4.98 Å and all of Ni–Ni at 4.98 Å, −8.5; all of Mn–Ni at 2.86 Å, none of Ni–Ni at 4.95 Å, none of Mn–Ni at 4.98 Å and all of Ni–Ni at 4.98 Å, −7.8; Mn opposed to Ni (all of Mn–Ni at 2.86 Å, none of Ni–Ni at 4.95 Å, all of Mn–Ni at 4.98 Å and none of Ni–Ni at 4.98 Å), −7.3; parallel, 0. With each relaxed and with the full k-points, this state lies 12.3 meV per Ni or Mn atom below parallel spins. The list leaves out further states, from −8.5 up.", "This order strains the crystal by up to 0.3% and shifts atoms by up to 0.01 Å, which is averaged out in the structure above.", "Band gap (PBE+D3): 0.92 eV, direct. That is in the zone of the magnetic cell, which is twice as large as the crystal's primitive cell and folds its bands."]}, "run_times": {"this_calculation": ["PBE+D3 single point, 20 runs: from 9 s (12 atoms, 5×5×5 k-mesh, spin-polarised, light settings) to 68 s (12 atoms, 192 k-points, spin-polarised, light settings) on 4 vCPUs, summing to 6.6 min.", "PBE+D3 single point, 10 runs (spin-polarised): from 8 s (24 atoms, 72 k-points, light settings) to 34 s (24 atoms, 256 k-points) on 16 vCPUs, summing to 3.0 min.", "PBE+D3 relaxation, 4 runs (spin-polarised): from 9 s (12 atoms, 192 k-points, 5 steps) to 20 s (24 atoms, 100 k-points, 5 steps) on 16 vCPUs (AMD EPYC), summing to 57 s.", "PBE+D3 single point with band energies, 2 runs (24 atoms, 256 k-points, spin-polarised): 26 s (bands at 37 k-points) and 70 s (bands at 324 k-points) on 16 vCPUs (AMD EPYC).", "s-dftd3, D3 dispersion energies at several volumes (12 atoms): 1 s on 4 vCPUs (AMD EPYC).", "Together these used 1.9 vCPU-hours."]}}